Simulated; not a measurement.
{"material": "amorphous SiO₂/largely crystalline HfO₂ with an oxide layer of 50% B and 50% In", "family": "dipole layers between amorphous silica and largely crystalline hafnia", "design": {"dopant": "B", "codopant": "In", "share": 50}, "added_cations_1e14_per_cm2": {"B": 3.63, "In": 3.63}, "method": "Learned potentials made this structure. NEP89 quenched the two films, and PET-MAD relaxed them, and then, with every mass set to 25 u, melted the middle of the stack at 5000 K, held it at 3200 K for 4.5 ps, cooled it to 1400 K in 9 ps and then to 100 K, and relaxed it. r²SCAN at 500 eV (PAW, Γ point, dipole correction) then relaxed it for up to 12 steps, towards 0.12 eV/Å. Atoms tagged 0 stayed where the potentials put them, and those tagged 2 moved as one body. The undoped stacks' and crystalline oxides' values were calculated beforehand in the DFT code, with the same PAW files. A threshold shift is the vacuum step of a blank, which is the same stack with a layer of HfO₂, less this stack's.", "check_against_measurements": "This method missed its check: for six elements, differences between mean shifts were 0.32 V off, where 0.25 was allowed and predicting no change gives 0.44. That supports a large change's direction, and not its size. The other quantities are unchecked. No measured shift was compared for B. No measured shift was compared for In.", "limits": "There is no silicon channel, gate metal or fixed charge, and the layer was put at the interface by hand. The potentials have no explicit long-range electrostatics. PET-MAD's energies favour large dipoles more than r²SCAN's do, so it probably exaggerates differences between layers. The slab's free faces can set its gap. The melt's height is fixed by an assumed volume for each oxide, which the added thickness mostly repeats.", "note": "This is one small glass. Its step scatters from glass to glass by 0.6 to 1.2 V, depending on the layer, so only the mean of many is a prediction. A state's shares are as the DFT code divides it among the atoms, and another division would give other shares.", "zero_of_the_shifts": "The blank only adds HfO₂ to HfO₂, which should shift nothing, yet its vacuum step lies 0.26 ± 0.05 V from that of the stack with no layer, for an unknown cause. So the zero of these shifts is unsure by about that much, and those from the blank were mostly more negative than the measured ones. This layer's mean shift is negative from the blank and positive from the stack with no layer, so the calculation doesn't show which way it moves a threshold.", "threshold_shift_of_all_cells_V": {"mean": -0.071, "standard_error": 0.074, "cells": 126, "mean_from_the_stack_with_no_layer": 0.189}, "r2SCAN": {"vacuum_step_hafnia_less_silica_eV": -0.988, "slab_gap_eV": 3.349, "highest_filled_state_shares": {"O": 0.95, "Si": 0.0, "Hf": 0.04, "B": 0.0, "In": 0.01}, "lowest_empty_state_shares": {"O": 0.53, "Si": 0.01, "Hf": 0.08, "B": 0.03, "In": 0.36}, "threshold_shift_V": -0.395, "largest_force_left_eV_per_angstrom": 0.099, "dopants": {"B": {"effective_coordination_number": 2.93, "oxygen_bond_angstrom": 1.376, "share_of_its_oxygens_on_Si": 0.25, "share_of_its_oxygens_on_Hf": 0.5}, "In": {"effective_coordination_number": 4.3, "oxygen_bond_angstrom": 2.103, "share_of_its_oxygens_on_Si": 0.19, "share_of_its_oxygens_on_Hf": 0.69}}, "Si_O_Si_bridges": 45, "oxygens_on_one_Si": 6, "O_O_bonds": 0}, "structure_from_the_learned_potentials": {"cell_angstrom": [10.5, 10.5, 29.0], "elements": "O O O O O O O O Si O Si O O O Si O Si O O Si O Si O O Si Si Si O O O Si O O O Si O Si O O O Si O O O O O O O O Si Si Si Si O Si O O O O Si O O Si O Si O Si O O O Si Si Hf O O Hf Hf O O O O Hf O O O O O Hf O Hf O O O O Hf O O Hf O Hf O Hf O O O O O O Hf O O O O Hf Hf Hf O Hf O O Hf O O O Hf O Hf O O O Hf Hf O O Hf O Hf O O O Hf O Hf O O B O O B In O O B B O O In O O In O O O In", "tags": "00101010110110110010100000011110010101010110100010100010111100111010101121212222121221211112112121121212221122221211212211212212212211211112121111111111111111111111", "positions_angstrom": [[5.346, 7.885, 5.535], [6.791, 5.822, 5.936], [7.054, 9.284, 12.554], [0.037, 2.566, 6.751], [6.424, 6.667, 11.931], [3.437, 4.273, 8.17], [8.604, 5.236, 12.186], [1.665, 0.792, 5.783], [3.626, 8.774, 11.15], [6.105, 0.65, 10.188], [1.586, 2.216, 6.545], [7.253, 5.033, 9.948], [10.474, 9.123, 10.972], [2.336, 8.826, 7.281], [7.233, 10.29, 9.417], [1.857, 3.239, 10.152], [7.77, 0.373, 6.384], [4.191, 5.452, 5.912], [6.287, 3.955, 12.135], [1.474, 7.513, 7.758], [4.493, 1.428, 12.09], [8.383, 5.905, 6.205], [7.542, 0.557, 7.979], [5.347, 9.317, 7.732], [9.937, 8.491, 5.995], [5.214, 8.133, 8.846], [2.143, 9.734, 5.92], [0.303, 3.857, 12.1], [4.619, 8.564, 12.377], [4.096, 7.832, 9.922], [9.788, 0.057, 11.313], [5.153, 6.782, 7.931], [8.458, 3.424, 8.07], [2.411, 2.481, 12.635], [2.932, 2.97, 8.985], [3.584, 10.245, 10.462], [5.375, 6.476, 6.334], [1.604, 7.058, 15.395], [8.534, 5.994, 7.83], [2.226, 8.255, 11.709], [9.028, 3.075, 6.572], [6.898, 1.531, 13.196], [9.848, 4.845, 9.857], [8.937, 9.77, 6.085], [0.3, 6.534, 11.611], [9.098, 7.178, 5.458], [3.725, 9.862, 5.479], [1.899, 6.135, 6.978], [8.606, 0.095, 10.216], [8.52, 4.809, 8.941], [6.087, 8.006, 12.802], [2.922, 4.879, 6.739], [5.168, 9.394, 6.103], [10.449, 7.977, 7.45], [7.638, 0.075, 13.395], [0.84, 8.941, 5.216], [6.662, 8.71, 9.543], [0.384, 1.286, 11.22], [9.155, 0.2, 12.804], [1.217, 2.652, 11.528], [6.382, 10.398, 5.67], [2.355, 1.893, 7.932], [0.917, 7.823, 10.864], [4.216, 2.268, 9.641], [6.19, 2.978, 13.445], [8.192, 1.866, 5.876], [4.605, 1.008, 10.545], [2.261, 3.598, 5.947], [1.426, 7.385, 9.376], [8.988, 4.465, 5.721], [10.036, 5.122, 11.452], [7.104, 5.235, 11.565], [3.972, 2.361, 23.359], [4.513, 2.95, 13.765], [2.683, 4.114, 23.729], [6.315, 9.053, 16.07], [1.306, 4.113, 22.259], [0.184, 9.364, 21.962], [7.964, 5.856, 21.768], [7.958, 9.358, 21.768], [4.916, 3.844, 16.944], [3.968, 9.361, 23.359], [5.338, 0.526, 16.62], [5.437, 5.862, 21.961], [5.123, 7.611, 23.78], [7.099, 4.141, 20.195], [2.71, 9.362, 21.776], [5.349, 6.789, 18.689], [1.712, 0.972, 17.693], [10.256, 0.884, 17.5], [10.04, 9.58, 16.809], [7.928, 7.61, 23.72], [6.754, 0.617, 20.174], [6.686, 7.518, 20.093], [1.306, 7.614, 22.261], [0.995, 6.051, 18.046], [2.678, 0.612, 23.73], [2.59, 9.281, 19.599], [1.353, 7.662, 20.173], [3.974, 5.861, 23.357], [9.128, 0.498, 19.175], [6.557, 4.113, 22.254], [7.5, 10.176, 14.943], [10.369, 7.614, 23.784], [5.124, 4.112, 23.781], [2.68, 7.614, 23.732], [0.063, 2.49, 18.92], [1.656, 4.156, 20.167], [9.217, 9.361, 23.352], [2.714, 5.865, 21.775], [0.186, 2.364, 21.963], [5.433, 9.364, 21.964], [4.189, 5.087, 18.865], [9.219, 2.362, 23.352], [5.713, 1.024, 18.508], [3.324, 0.039, 16.623], [5.12, 0.613, 23.783], [2.117, 2.289, 19.337], [7.927, 0.614, 23.716], [10.367, 0.612, 23.78], [0.214, 4.185, 17.42], [4.28, 2.654, 18.927], [7.93, 4.115, 23.729], [0.984, 4.674, 15.536], [6.55, 0.613, 22.251], [7.961, 2.37, 21.768], [8.054, 9.347, 19.581], [0.189, 5.864, 21.968], [10.371, 4.111, 23.782], [1.574, 0.496, 20.193], [1.304, 0.613, 22.259], [9.218, 5.86, 23.354], [2.251, 8.89, 17.644], [9.647, 2.573, 16.492], [6.553, 7.613, 22.25], [6.766, 9.548, 18.074], [2.323, 5.979, 19.612], [2.864, 1.442, 15.373], [3.799, 7.545, 19.647], [2.712, 2.359, 21.777], [8.259, 5.963, 19.733], [5.434, 2.364, 21.963], [8.495, 2.645, 19.702], [9.347, 4.473, 19.054], [8.844, 5.328, 16.493], [3.738, 2.26, 12.837], [9.152, 7.7, 19.217], [5.922, 7.632, 14.369], [1.792, 5.705, 15.255], [3.231, 3.38, 15.695], [3.993, 0.009, 18.818], [3.122, 5.372, 14.879], [4.454, 3.843, 18.209], [7.949, 6.336, 16.851], [7.294, 2.372, 18.09], [5.039, 7.485, 16.941], [7.713, 3.491, 16.391], [7.802, 7.549, 16.345], [2.128, 3.553, 17.619], [0.504, 7.852, 17.09], [4.13, 9.265, 15.317], [6.819, 3.753, 14.675], [7.137, 5.91, 17.977], [3.884, 7.284, 15.138]]}, "structure_after_r2SCAN": {"cell_angstrom": [10.5, 10.5, 29.0], "elements": "O O O O O O O O Si O Si O O O Si O Si O O Si O Si O O Si Si Si O O O Si O O O Si O Si O O O Si O O O O O O O O Si Si Si Si O Si O O O O Si O O Si O Si O Si O O O Si Si Hf O O Hf Hf O O O O Hf O O O O O Hf O Hf O O O O Hf O O Hf O Hf O Hf O O O O O O Hf O O O O Hf Hf Hf O Hf O O Hf O O O Hf O Hf O O O Hf Hf O O Hf O Hf O O O Hf O Hf O O B O O B In O O B B O O In O O In O O O In", "tags": "00101010110110110010100000011110010101010110100010100010111100111010101121212222121221211112112121121212221122221211212211212212212211211112121111111111111111111111", "positions_angstrom": [[5.346, 7.885, 5.535], [6.791, 5.822, 5.936], [7.128, 9.268, 12.571], [0.037, 2.566, 6.751], [6.473, 6.652, 11.993], [3.437, 4.273, 8.17], [8.701, 5.309, 12.171], [1.665, 0.792, 5.783], [3.721, 8.758, 11.22], [6.191, 0.685, 10.212], [1.586, 2.216, 6.545], [7.282, 5.04, 9.978], [10.507, 9.049, 11.0], [2.336, 8.826, 7.281], [7.281, 10.29, 9.424], [1.9, 3.236, 10.182], [7.77, 0.373, 6.384], [4.191, 5.452, 5.912], [6.447, 3.939, 12.203], [1.474, 7.513, 7.758], [4.569, 1.532, 12.07], [8.383, 5.905, 6.205], [7.542, 0.557, 7.979], [5.347, 9.317, 7.732], [9.937, 8.491, 5.995], [5.214, 8.133, 8.846], [2.143, 9.734, 5.92], [0.294, 3.777, 12.086], [4.687, 8.518, 12.468], [4.16, 7.816, 9.976], [9.872, 0.016, 11.29], [5.153, 6.782, 7.931], [8.458, 3.424, 8.07], [2.485, 2.521, 12.676], [2.932, 2.97, 8.985], [3.711, 10.232, 10.54], [5.375, 6.476, 6.334], [1.901, 7.167, 15.557], [8.534, 5.994, 7.83], [2.293, 8.269, 11.725], [9.028, 3.075, 6.572], [6.95, 1.476, 13.191], [9.87, 4.838, 9.836], [8.937, 9.77, 6.085], [0.471, 6.448, 11.593], [9.098, 7.178, 5.458], [3.725, 9.862, 5.479], [1.899, 6.135, 6.978], [8.692, 0.062, 10.182], [8.52, 4.809, 8.941], [6.178, 7.992, 12.877], [2.922, 4.879, 6.739], [5.168, 9.394, 6.103], [10.449, 7.977, 7.45], [7.736, 0.055, 13.39], [0.84, 8.941, 5.216], [6.677, 8.723, 9.533], [0.513, 1.213, 11.219], [9.233, 0.202, 12.767], [1.284, 2.615, 11.556], [6.382, 10.398, 5.67], [2.355, 1.893, 7.932], [1.005, 7.791, 10.878], [4.232, 2.236, 9.594], [6.324, 2.946, 13.492], [8.192, 1.866, 5.876], [4.682, 1.037, 10.55], [2.261, 3.598, 5.947], [1.477, 7.392, 9.37], [8.988, 4.465, 5.721], [10.114, 5.091, 11.429], [7.187, 5.247, 11.602], [4.376, 2.471, 23.513], [4.633, 2.996, 13.789], [3.086, 4.224, 23.883], [6.601, 9.113, 16.189], [1.71, 4.223, 22.413], [0.588, 9.473, 22.117], [8.368, 5.966, 21.923], [8.362, 9.468, 21.922], [5.285, 3.935, 17.08], [4.372, 9.471, 23.514], [5.674, 0.625, 16.757], [5.841, 5.972, 22.116], [5.526, 7.721, 23.934], [7.469, 4.258, 20.343], [3.114, 9.471, 21.931], [5.694, 6.9, 18.854], [2.049, 1.061, 17.845], [10.594, 0.982, 17.644], [10.35, 9.677, 16.976], [8.332, 7.72, 23.875], [7.121, 0.715, 20.317], [7.06, 7.637, 20.252], [1.709, 7.724, 22.415], [1.34, 6.137, 18.193], [3.081, 0.721, 23.885], [2.935, 9.39, 19.751], [1.721, 7.76, 20.325], [4.378, 5.971, 23.511], [9.48, 0.597, 19.322], [6.961, 4.222, 22.408], [7.705, 10.181, 14.949], [10.773, 7.724, 23.938], [5.528, 4.222, 23.936], [3.084, 7.724, 23.887], [0.407, 2.592, 19.056], [2.026, 4.261, 20.31], [9.621, 9.471, 23.506], [3.118, 5.975, 21.93], [0.59, 2.473, 22.117], [5.837, 9.473, 22.118], [4.549, 5.188, 18.995], [9.622, 2.472, 23.507], [6.061, 1.091, 18.649], [3.658, 0.14, 16.766], [5.524, 0.722, 23.938], [2.461, 2.398, 19.465], [8.331, 0.724, 23.871], [10.771, 0.722, 23.935], [0.527, 4.279, 17.535], [4.618, 2.755, 19.049], [8.334, 4.224, 23.884], [1.18, 4.815, 15.662], [6.954, 0.723, 22.406], [8.364, 2.48, 21.923], [8.403, 9.45, 19.716], [0.593, 5.974, 22.122], [10.775, 4.22, 23.937], [1.947, 0.611, 20.344], [1.707, 0.723, 22.413], [9.622, 5.97, 23.509], [2.588, 8.978, 17.797], [9.934, 2.656, 16.637], [6.956, 7.723, 22.405], [7.108, 9.642, 18.2], [2.683, 6.075, 19.756], [3.178, 1.528, 15.516], [4.155, 7.662, 19.799], [3.116, 2.469, 21.931], [8.622, 6.073, 19.876], [5.838, 2.473, 22.118], [8.833, 2.748, 19.834], [9.682, 4.583, 19.17], [9.058, 5.373, 16.572], [3.827, 2.333, 12.855], [9.513, 7.811, 19.323], [6.111, 7.65, 14.456], [2.046, 5.802, 15.421], [3.596, 3.462, 15.84], [4.337, 0.109, 18.959], [3.384, 5.439, 15.099], [4.822, 3.944, 18.348], [8.212, 6.402, 16.962], [7.62, 2.466, 18.231], [5.337, 7.558, 17.098], [7.982, 3.525, 16.465], [8.059, 7.611, 16.439], [2.445, 3.653, 17.721], [0.825, 7.955, 17.278], [4.453, 9.355, 15.469], [6.999, 3.615, 14.758], [7.47, 6.04, 18.15], [4.13, 7.372, 15.329]]}, "run_times": ["melt and quench of 2 cells with the learned potential PET-MAD, 64 runs (164 atoms): 2,041 to 6,182 s each on 4 vCPUs (AMD EPYC, Intel Xeon).", "r²SCAN relaxation, 128 runs (164 atoms): 115 to 1,090 s each on 16 vCPUs (AMD EPYC, Intel Xeon).", "HSE06 single point, 4 runs (164 atoms): 442 to 849 s each on 16 vCPUs (AMD EPYC, Intel Xeon)."]}